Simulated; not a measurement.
{"formula": "Sc4CSb2N", "space_group": "P-3m1", "property": "Mössbauer parameters", "of": {"nucleus": "121Sb"}, "method": {"name": "r²SCAN", "program": "dft", "known_error": "In our tests its isomer shifts missed 16 measured ones by 0.5 mm/s on average, and its quadrupole couplings missed 83 measured ones of various elements, three of them Sb's, by 10% in the median."}, "notes": ["The parameters are for atoms at rest. Velocities are for the γ ray of 37.13 keV. The coupling is eQVzz, for the ground level's tabulated quadrupole moment Q of −543 mb (Stone, IAEA, INDC(NDS)-0833, 2021).", "The isomer shift is against InSb, from the density at the nucleus by a straight line that is fitted to the measured shifts of 16 sites. In our tests that line put InSb itself at +0.47 mm/s, and not at zero. How well it ranks similar crystals hasn't been tested.", "Spin–orbit coupling is left out, which can move the gradients at and beside Sb. In our tests it moved some heavy elements' by next to nothing, and Bi's in Bi₂Se₃ by over half."], "values": {"sites": {"Sb": {"isomer_shift_mm_per_s": -0.43, "quadrupole_coupling_mm_per_s": 13.59, "Vzz_1e21_V_per_m2": -31.0, "asymmetry": 0, "Vzz_axis": "along c"}}}, "structure": {"cell": {"a": 3.389, "c": 14.024}, "sites": [["Sc", "2d", "1/3", "2/3", 0.0854], ["Sc", "2d", "1/3", "2/3", 0.417], ["C", "1a", 0, 0, 0], ["Sb", "2d", "1/3", "2/3", 0.7463], ["N", "1b", 0, 0, 0.5]], "relaxed_in": "r²SCAN", "starting_structure": "a calculated one from the Open Quantum Materials Database"}, "ground_state": {"method": "r²SCAN", "program": "dft", "energy_above_hull_meV_per_atom": 125, "magnetic_order": "none"}, "notes_on_the_results": {"notes": ["By Löwdin's projections, Sb's valence shell holds 1.67 s and 3.69 p electrons, of which the p orbital along the axis of Vzz holds 1.45 electrons, and the two across it 1.12 each on average. These counts move charge from anions to cations, so they compare only between sites with like neighbours, and to about 0.03 electron. In our tests such counts followed large changes of a gradient, but not always those of about 10%. In a few test crystals an s electron was worth about −19 mm/s of shift, and a p electron +1."]}, "run_times": {"this_property": ["r²SCAN single point with electric field gradients, 2 runs (8 atoms): 9 s (1,805 k-points) and 15 s (3,042 k-points) on 16 vCPUs (AMD EPYC).", "r²SCAN single point (8 atoms, 900 k-points): 29 s on 4 vCPUs (Intel Xeon).", "Together these used 8.3 vCPU-minutes."]}}